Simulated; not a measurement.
{"formula": "BiTi8O7", "space_group": "Cmmm", "property": "dilute substitutional solute", "of": {"solute": "Co"}, "method": {"name": "r²SCAN supercell, relaxed in a fixed cell and corrected for its strain", "program": "dft", "known_error": "In pure non-magnetic metals, plain r²SCAN missed 22 measured heats of solution by 0.13 eV on average and up to 0.5, 32 changes of volume by 0.6 Å³ and up to 3.8, with transition metals' the worst, and 18 bindings with a vacancy by 0.07 eV and up to 0.2, and all three heats at saturation were 0.3 to 0.7 eV too high; no compound was checked; no magnet was checked in this functional."}, "notes": ["An element's sites are numbered in the order in which the structure lists them.", "The values leave out spin–orbit coupling.", "The remaining notes are on the crystal's structure and ground state.", "Without a U, r²SCAN can turn an insulating oxide or halide with moments into a metal."], "caution": "Some of these results are doubtful; see the notes after them.", "values": {"replaces": "Bi", "heat_of_solution_from_its_element_eV": -0.5, "chemical_potential_of_the_replaced_atom_for_that_heat_from_its_element_eV": -0.05, "heat_of_solution_at_saturation_eV": 0.01, "change_of_volume_Å3_per_solute_atom": -12.2, "solute_moment_μB": -1.5}, "structure": {"cell": {"a": 7.791, "b": 16.871, "c": 3.021}, "sites": [["Bi", "2a", 0, 0, 0], ["Ti", "4h", 0.328, 0, 0.5], ["Ti", "4j", 0, 0.2957, 0.5], ["Ti", "8p", 0.184, 0.1713, 0], ["O", "2b", 0.5, 0, 0], ["O", "4j", 0, 0.1778, 0.5], ["O", "8q", 0.1777, 0.3795, 0.5]], "relaxed_in": "r²SCAN", "starting_structure": "a calculated one from the Materials Project"}, "ground_state": {"method": "r²SCAN", "program": "dft", "energy_above_hull_meV_per_atom": 28, "magnetic_order": "ferromagnetic", "kind_of_order_is_decided_in_this_method": false}, "notes_on_the_results": {"notes": ["One atom of Co took the place of one of Bi or O or Ti in a ferromagnetic supercell of 64 atoms that repeats every 9.8 Å, and the atoms were relaxed in the fixed cell. Each of seven unlike sites was calculated.", "Its heat of solution on Bi is −0.50 eV, counted from ferromagnetic fcc Co (space group Fm-3m, lower in r²SCAN than its usual form), so dissolving it gives off heat. By these energies the host lies above a mixture of other phases, and so can't grow in equilibrium. The conditions that those would set stand in for its growth, with a chemical potential, counted from the element at 0 K, of −0.05 eV for Bi. The heat would be 1.61 eV on O1, 1.73 eV on O2, 1.91 eV on Ti1, 2.06 eV on Ti3, 2.43 eV on Ti2 and 2.52 eV on O3. At saturation the heat on Bi is 0.01 eV, with chemical potentials, counted from the elements at 0 K, of −0.51 eV for Co and −0.05 eV for Bi, in equilibrium with solid Ti₅Bi₄ from Alexandria, solid Ti₈Bi₉ from the Materials Project and solid Ti₄CoBi₂ from the Materials Project. That heat depends on how stable solid Ti₅Bi₄ really is, for which only a predicted structure was used. With little or no cost even then, it may dissolve far beyond the dilute limit, or form a compound that isn't listed. The host lies 28 meV per atom above its competing phases of other formulas, and is taken as level with them for the chemical potentials, which is a convention: setting them by the host and some of those phases could move a heat by many times that much. r²SCAN puts the magnetic metal Co too low in energy beside many of its compounds, so a heat that is counted from it may be some tenths of an eV too high, above all where the solute loses its moment.", "With the Co on Bi, relaxing moves the nearest atoms: 8 Ti by 0.15 Å inwards on average; 2 Bi by 0.27 Å inwards; 4 O by under 0.01 Å. The Co stays on the site, and as nearest neighbours has 2 Bi at 2.75 Å, 8 Ti at 2.78 to 3.11 Å and 4 O at 3.36 Å. By the cell's stress and the host's bulk modulus, each atom of Co would shrink the crystal by 12.2 Å³, or 98% of a mean atom's volume. For the fixed cell's strain, 0.07 eV has been taken off its energy there. For a large misfit, larger cells changed the heats by up to 0.2 eV in our three tests, and may change them by more. The Co has a moment of 1.54 μB, against the host's. It changes the crystal's net moment by −2.90 μB. The supercell loses most of its net moment, so a lone defect's effect on the moment may be very different.", "On O1 the Co would change the volume by +5.9 Å³, ends 1.08 Å off the site, has a moment of 0.60 μB along the host's, and has 2 O at 2.09 Å and 4 Ti at 2.28 to 2.45 Å. On O2 it would change the volume by +5.5 Å³, ends 1.01 Å off the site, has next to no moment, and has 4 Ti at 2.26 to 2.39 Å, 1 O at 2.28 Å and 2 Bi at 2.62 Å.", "With the Co on Ti1, a check fails. It changes the moments of atoms over 5.0 Å away by up to 0.3 μB, so the supercell has left the crystal's magnetic state. With the Co on Ti3, a check fails. It changes the moments of atoms over 5.0 Å away by up to 0.5 μB, so the supercell has left the crystal's magnetic state. With the Co on Ti2, a check fails. It changes the moments of atoms over 5.2 Å away by up to 0.3 μB, so the supercell has left the crystal's magnetic state. That bears only on a much dearer site's figure.", "No site between the atoms was calculated. Each cell was relaxed again after the Co had been pushed 0.3 Å off its place, so that no symmetry could hold it. That lowered the cell's energy by 1.25 eV for the lone Co on O1 and 0.03 eV for the lone Co on O2, and the results above are for those forms. That relaxation also gained 0.07 eV for the lone Co on Ti2, but a later run or check failed there, so the results above leave that out. A lower form may still have been missed. Zero-point motion and the entropy of vibrations are left out.", "The real host may have no moments, and any that they induce on the solute would then be false too.", "The remaining notes are on the crystal's structure and ground state.", "The magnetic order is undecided, since the lowest states are too close to rank with confidence. DFT often gives a metal weak moments that the real one lacks, so this one's may not be real."]}, "run_times": {"this_property": ["Choice of a supercell: 2 s on 16 vCPUs (AMD EPYC).", "r²SCAN single point (16 atoms, 768 k-points, spin-polarised): 1.9 min on 16 vCPUs (AMD EPYC).", "r²SCAN single point, 40 runs (spin-polarised): from 46 s (64 atoms, 3×3×3 k-mesh) to 17 min (64 atoms, 192 k-points) on 16 vCPUs (AMD EPYC), summing to 3.3 h.", "r²SCAN relaxation in a fixed cell, 25 runs (64 atoms, 3×3×3 k-mesh, spin-polarised): from 71 s (5 steps) to 21 min (29 steps) on 16 vCPUs (AMD EPYC), summing to 2.9 h.", "Together these used 99 vCPU-hours.", "Its runs, timed or not, include those on the perfect crystal, but not any shared ones behind its elements' energies and its competing phases."]}}